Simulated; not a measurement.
{"formula": "Ti3VGa2C2", "space_group": "P3m1", "property": "relaxed structure and formation energy", "method": {"name": "r²SCAN", "program": "dft", "known_error": "On alloys and other crystals with few anions or none in our tests, it missed measured formation enthalpies by 0.05 eV per atom and volumes by 1.5% on average. Its competing phases and elements may have used any of our builds. Put on one zero, their energies agreed within 0.13 meV per atom in nine of ten, but about one magnetic run in fifty ended in another state."}, "notes": ["A learned potential took the relaxation's first steps, and DFT finished it. No distortion of lower symmetry was looked for, except any that an order of spins or orbitals brings, so the crystal may be unstable against one.", "The hull is built from a list of measured and predicted phases of these elements, in the same method. Most of those were relaxed by a learned potential and then loosely by DFT, which in a few left the potential's cell as it was.", "In our tests the cohesive energies of 22 transition metals missed by 0.4 eV per atom on average, and a compound carries its elements' errors in proportion.", "The states at the Fermi level are averaged over about 0.1 eV.", "A label such as Ti1 counts that element's sites, in the structure's order.", "The formation energy is relative to ω-Ti (lower in r²SCAN than its usual form), bcc V, α-Ga and graphite.", "Our list of phases has no other structure of this formula, so none was compared."], "structure": {"cell": {"a": 3.027, "c": 13.21}, "sites": [["Ti", "1a", 0, 0, 0], ["Ti", "1a", 0, 0, 0.333], ["Ti", "1b", "1/3", "2/3", 0.5079], ["V", "1b", "1/3", "2/3", 0.8315], ["Ga", "1a", 0, 0, 0.6735], ["Ga", "1b", "1/3", "2/3", 0.1665], ["C", "1c", "2/3", "1/3", 0.42], ["C", "1c", "2/3", "1/3", 0.9117]], "relaxed_in": "r²SCAN", "before_relaxation": {"source": "a calculated one from the Open Quantum Materials Database", "space_group": "P3m1", "cell": {"a": 3.037, "c": 13.268}, "sites": [["Ti", "1a", 0, 0, 0], ["Ti", "1a", 0, 0, 0.3322], ["Ti", "1b", "1/3", "2/3", 0.5066], ["V", "1b", "1/3", "2/3", 0.8326], ["Ga", "1a", 0, 0, 0.6732], ["Ga", "1b", "1/3", "2/3", 0.1662], ["C", "1c", "2/3", "1/3", 0.419], ["C", "1c", "2/3", "1/3", 0.9119]]}}, "values": {"formation_energy_eV_per_atom": -0.78, "energy_above_hull_meV_per_atom": 6, "cohesive_energy_eV_per_atom": 5.73, "band_gap_eV": 0.0, "states_at_fermi_level_per_eV_per_atom": 0.43, "unenhanced_sommerfeld_coefficient_mJ_per_K2_per_mol_of_atoms": 1.02, "density_g_per_cm3": 5.67, "volume_Å3_per_atom": 13.1, "magnetic_order": "none", "dimensions_of_bonding": 3, "is_polar": true, "nearest_neighbours_Å": {"V–C": 2.04, "Ti–C": 2.09, "V–Ga": 2.72, "Ti–Ga": 2.8}, "neighbours": {"Ti1": "3 C at 2.10 Å, 3 Ga at 2.81 Å, 3 V at 2.83 Å and 6 Ti at 3.03 Å", "Ti2 and Ti3": "3 C at 2.09 to 2.10 Å, 3 Ga at 2.80 to 2.81 Å and 9 Ti at 2.90 to 3.03 Å", "V": "3 C at 2.04 Å, 3 Ga at 2.72 Å, 3 Ti at 2.83 Å and 6 V at 3.03 Å", "Ga1": "3 V at 2.72 Å, 3 Ti at 2.80 Å and 6 Ga at 3.03 Å [anticuboctahedron]", "Ga2": "6 Ti at 2.81 Å and 6 Ga at 3.03 Å [anticuboctahedron]", "C1": "6 Ti (3 at 2.09 and 3 at 2.10 Å) [CTi₆ octahedron]", "C2": "3 V at 2.04 Å and 3 Ti at 2.10 Å [CV₃Ti₃ octahedron, angles 86 to 96°]"}, "lowest_mixture_of_other_formulas": [{"formula": "Ti2GaC", "space_group": "P6_3/mmc", "share_of_atoms": 0.75, "formation_energy_eV_per_atom": -0.852, "structure_is_from": "the Materials Project"}, {"formula": "V2GaC", "space_group": "P6_3/mmc", "share_of_atoms": 0.25, "formation_energy_eV_per_atom": -0.586, "structure_is_from": "the Materials Project"}], "energy_above_that_mixture_meV_per_atom": 6}, "notes_on_the_results": {"notes": ["Through its 3 C, Ti1 shares edges with 3 V, and corners with 6 Ti (Ti–C–Ti 92°) and 3 V. Through their 3 C, Ti2 and Ti3 each share edges with 3 Ti, and corners with 9 Ti (Ti–C–Ti 92 to 180°). Through its 3 C, V shares edges with 3 Ti, and corners with 3 Ti and 6 V (V–C–V 96°). That count leaves out Ga.", "No lower state came from starting with parallel or opposed spins."]}, "run_times": {"relaxation_and_ground_state": ["The learned potential PET-OMat, first guess at the structure, which DFT may not use (8 atoms): 10 s on 4 vCPUs (Intel Xeon).", "r²SCAN single point, 8 runs (8 atoms): from 8 s (432 k-points, light settings) to 20 s (432 k-points, spin-polarised, light settings) on 4 vCPUs (AMD EPYC), summing to 1.8 min.", "r²SCAN single point, 3 runs (16 atoms, spin-polarised, light settings): from 15 s (225 k-points) to 59 s (288 k-points) on 16 vCPUs (AMD EPYC), summing to 2.0 min.", "r²SCAN relaxation, 2 runs (8 atoms): 8 s (432 k-points, 6 steps) and 11 s (972 k-points, 4 steps) on 16 vCPUs (AMD EPYC).", "r²SCAN single point with band energies (8 atoms, 441 k-points, bands at 259 k-points): 12 s on 16 vCPUs (AMD EPYC).", "Together these used 48 vCPU-minutes."]}}